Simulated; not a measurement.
{"kind": "a ferroelectric domain wall's energy and its barrier to moving", "material": "ZrO₂", "phase": "the polar orthorhombic phase (Pca2₁), with its long axis a, its polar and spacer layers of oxygen stacked along b, and its polar axis c. Its non-polar parent is taken as the cubic fluorite", "condition": "a bulk crystal strained across its polar axis, by 0% along a and +3% along b, with c relaxed, as in a film", "wall": "180° wall on (100), with the tetragonal pattern kept and the polar layers shifted by half a cell", "domains": "B is A under the operation (a,−b,−c) about a cation's site of the cubic fluorite. The tetragonal pattern is the oxygen columns' alternating shift along a.", "route": "As the wall moves, each oxygen stays within its own tetrahedron of cations.", "method": "Plane-wave PAW DFT at 0 K, with no applied field and no zero-point energy, in our DFT code, whose builds are named with the runs below. The main method is r²SCAN+rVV10, on whose forces the structures were relaxed. The periodic cell has 120 sites and two walls, and is 53 Å long. Its first two vectors are the single domain's, and its third was free, under that domain's own stress, so that the energies are enthalpies. The two domains were joined at a plane and relaxed, from 1 start. The learned potential PET-MAD then relaxed 15 shaken or shifted copies of one wall, and DFT tried 1 of the other forms that it found. The step is a climbing elastic band of 7 images, on which one wall moves by 2.64 Å to its next like place, everywhere at once. PET-MAD relaxed 4 starting paths, and DFT 1 of them, with steps that the potential proposed. For those starts and steps, a rough term for long-range electric fields was added to the potential. All that was done again in r²SCAN and PBEsol, each from its own relaxed crystal. The values in LDA and HSE06 are single points on the main method's structures, stretched to each one's own lattice, which tend to agree better than separate relaxations would. Our DFT code's energies are on a 4×4×1 k-mesh through Γ, where the relaxations had it shifted, at a cutoff of 540 eV (510 in HSE06). Its search for lower electronic states was on for each of those points, which were closed shells, without spin. A real wall moves far more easily, by small nuclei and with the help of heat.", "numerical_checks": "In a few early wurtzites and PbTiO₃, VASP's wall energies and barriers on the same structures lay within 3% of these. In 19 walls a search three times as wide changed no energy by over 0.1%, and lowered no barrier by over 3.4 mJ/m² (7%). In short cells of 17 wurtzites and PbTiO₃ the RPA's wall energies lay 3 to 14% over r²SCAN's, and its barriers within 9%. In AgI, CuI and CuBr its energies were 25 to 290% higher, and its barriers up to 41%. In nine fluorites its energies lay within 3%, but for the Pbca wall's, which were about 10 mJ/m² (35 to 71%) lower, and its barriers were up to 54% higher. In longer cells GaN's values moved by under 1%, and the energy and barrier of PbTiO₃'s 90° wall by 1.5 and 11%.", "series": ["The 180° wall on (100), with the tetragonal pattern kept and the polar layers shifted by half a cell, moving so that each oxygen stays within its own tetrahedron of cations, in bulk ZrO₂ that is strained across its polar axis, changing the strain along b"], "lab_check": "No measured wall energy, barrier or binding energy was found for HfO₂ or ZrO₂, so these values are unchecked. Of the first twelve 180° walls calculated in Hf₀.₅Zr₀.₅O₂, the main method's lowest is the one that is locally Pbca, which is the one that has been imaged (PMC8814215). That is a weak test, since earlier calculations agree. A preprint's line scans find more La at two of HfO₂'s walls than in the domains (arXiv:2603.15041), and our mark, set beforehand, was that La paired with a vacancy binds by over 0.05 eV at more than half of the walls. It does so at four of the six that were calculated, one of them by only 0.07 eV, and the other two give no binding, since the vacancy hops. That too is weak, as it tests only a sign, and our rule for telling a hop was settled after those runs.", "doubts": ["Some of these results are doubtful; see the notes after them."], "wall_energy_mJ_per_m2": {"r²SCAN+rVV10": 309.0, "PBEsol": 301.4, "LDA": 358.8, "HSE06": 260.0}, "agreement": "The methods agree on the sign of the wall's energy, and span 28% of the largest value.", "frame": "The wall lies in the xy plane, with the domain A above it and B below, and a step moves it upwards, so that B grows. From the non-polar parent, A's cations are shifted against its anions towards +x, and B's towards −x, and at a 90° wall both towards +z as well. A row is a line of atoms along x.", "in_r²SCAN+rVV10": {"single_domain": {"lattice_Å": {"a": 5.271, "b": 5.212, "c": 5.033}, "tensile_stress_GPa": {"a": 2.9, "b": 10.5, "c": 0.0}, "change_of_polarisation_as_the_wall_passes_by_Berry_phases_µC_per_cm2": 97.5}, "expansion_across_the_wall_pm": 12, "offset_of_A's_cation_lattice_from_B's_along_x_and_y_pm": [-9, 0], "rows_across_the_wall": {"columns": "element, height above the wall (Å), shift along x (Å) from the middle of its four cations in the cubic parent", "rows": ["O -6.6 0.019", "O -6.6 0.477", "O -4.0 0.031", "O -4.0 0.417", "O -1.4 -0.011", "O -1.4 0.300", "O 1.3 -0.295", "O 1.3 0.016", "O 3.9 -0.414", "O 3.9 -0.030", "O 6.6 -0.476", "O 6.6 -0.020"]}, "bonds_and_charges": {"about": "An ion's neighbours are the counter-ions within 1.27 times the mean of its three shortest bonds.", "in_a_domain": {"Zr": {"ions_by_number_of_neighbours": {"7": 4}, "shortest_mean_longest_bond_Å": [2.062, 2.175, 2.284], "least_and_most_Bader_charge": [2.69, 2.69]}, "O": {"least_and_most_Bader_charge": [-1.35, -1.34]}}, "within_2.9_Å_of_the_wall": {"Zr": {"ions_by_number_of_neighbours": {"7": 6}, "shortest_mean_longest_bond_Å": [2.038, 2.19, 2.494], "least_and_most_Bader_charge": [2.69, 2.7]}, "O": {"least_and_most_Bader_charge": [-1.36, -1.32]}}}}, "in_PBEsol": {"lattice_Å": {"a": 5.256, "b": 5.202, "c": 5.019}, "tensile_stress_GPa": {"a": 2.8, "b": 10.1, "c": 0.0}, "change_of_polarisation_as_the_wall_passes_by_Berry_phases_µC_per_cm2": 99.2}, "band_edges": {"about": "On the k-mesh, with the potentials lined up in the middles of the domains.", "r²SCAN+rVV10": {"gap_of_a_single_domain_eV": 4.311, "gap_of_the_cell_with_walls_eV": 4.345, "shifts_of_its_valence_and_conduction_edges_eV": [-0.02, 0.02]}, "HSE06": {"gap_of_a_single_domain_eV": 5.444, "gap_of_the_cell_with_walls_eV": 5.478, "shifts_of_its_valence_and_conduction_edges_eV": [-0.02, 0.02]}}, "structure_in_r²SCAN+rVV10": {"about": "The atoms within 5.5 Å of the plane where the domains were joined, in Å.", "cell": [[5.033, 0.0, 0.0], [0.0, 5.212, 0.0], [-0.004, 0.004, 52.948]], "atoms": ["Zr 0.032 0.061 -5.174", "Zr 2.562 2.539 -5.446", "O 1.723 4.173 -4.519", "O 4.216 4.191 -3.473", "O 1.325 1.430 -3.768", "O 3.841 1.450 -4.181", "Zr 0.020 2.547 -2.542", "Zr 2.563 0.047 -2.771", "O 1.589 3.743 -1.770", "O 4.077 3.706 -0.929", "O 1.247 1.239 -1.028", "O 3.795 1.220 -1.587", "Zr -0.041 0.038 0.090", "Zr 2.555 2.643 -0.087", "O 1.272 3.849 1.029", "O 3.755 3.832 1.592", "O 0.930 1.142 1.769", "O 3.476 1.106 0.936", "Zr -0.050 2.652 2.773", "Zr 2.494 -0.057 2.546", "O 1.189 4.035 3.769", "O 3.705 4.057 4.186", "O 0.793 1.565 4.520", "O 3.333 1.585 3.478", "Zr -0.049 -0.065 5.449", "Zr 2.482 2.668 5.177"]}, "notes_on_the_results": {"doubts": ["In r²SCAN there is no value, since the domains didn't keep their structure.", "In r²SCAN+rVV10: The barrier is under 4 mJ/m², too low for this calculation to resolve.", "In PBEsol: The barrier is under 4 mJ/m², too low for this calculation to resolve."]}, "run_times": ["r²SCAN+rVV10 relaxation of the unit cell in our DFT code, with starts or steps proposed by the learned potential PET-MAD, and its Berry phases, 2 runs (12 atoms): 42 to 62 s each on 8 vCPUs (AMD EPYC).", "r²SCAN+rVV10 relaxations and elastic bands of a clean wall in our DFT code, with starts or steps proposed by the learned potential PET-MAD and a rough term for long-range fields (120 atoms): 2,095 s on 16 vCPUs (AMD EPYC).", "r²SCAN+rVV10 single points in our DFT code, with a search for lower electronic states (120 atoms): 965 s on 16 vCPUs (Intel Xeon).", "LDA relaxation of the unit cell in our DFT code, with starts or steps proposed by the learned potential PET-MAD, and its Berry phases, 2 runs (12 atoms): 42 to 99 s each on 8 vCPUs (AMD EPYC, AMD EPYC 9755).", "LDA single points in our DFT code, with a search for lower electronic states (120 atoms): 220 s on 16 vCPUs (Intel Xeon).", "HSE06 relaxation of the unit cell in our DFT code, with starts or steps proposed by the learned potential PET-MAD, 2 runs (12 atoms): 51 to 73 s each on 8 vCPUs (AMD EPYC).", "HSE06 single points in our DFT code, with a search for lower electronic states (120 atoms): 3,037 s on 32 vCPUs (Intel Xeon).", "r²SCAN relaxation of the unit cell in our DFT code, with starts or steps proposed by the learned potential PET-MAD, and its Berry phases, 2 runs (12 atoms): 49 to 106 s each on 8 vCPUs (AMD EPYC, Intel Xeon).", "r²SCAN relaxations and elastic bands of a clean wall in our DFT code, with starts or steps proposed by the learned potential PET-MAD and a rough term for long-range fields (120 atoms): 1,237 s on 16 vCPUs (Intel Xeon).", "PBEsol relaxation of the unit cell in our DFT code, with starts or steps proposed by the learned potential PET-MAD, and its Berry phases, 2 runs (12 atoms): 51 to 66 s each on 8 vCPUs (AMD EPYC).", "PBEsol relaxations and elastic bands of a clean wall in our DFT code, with starts or steps proposed by the learned potential PET-MAD and a rough term for long-range fields (120 atoms): 1,909 s on 16 vCPUs (AMD EPYC).", "PBEsol elastic band in our DFT code, repeated with more images, with starts or steps proposed by the learned potential PET-MAD (120 atoms): 1,125 s on 16 vCPUs (Intel Xeon).", "PBEsol single points in our DFT code, with a search for lower electronic states (120 atoms): 147 s on 16 vCPUs (AMD EPYC)."]}